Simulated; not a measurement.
{"formula": "CdS0.5Se0.5", "space_group": "P6_3mc", "property": "random alloy", "of": {"alloy": "CdS1-xSex", "x": 0.5}, "method": {"name": "r²SCAN+rVV10 on a special quasirandom cell of 88 atoms, at 0 K and without the entropy of mixing; the gap is HSE06's without spin–orbit coupling, self-consistent on one k-point, plus what a dense mesh adds in the end members, and with degenerate band edges averaged", "program": "The DFT code, and icet 4.0 for the arrangement", "known_error": "In our tests on 14 alloys of tetrahedral semiconductors, the gap (with spin–orbit coupling, where that was calculated) was on average 0.2 eV narrower than the measured one (mostly at low temperature); outside the nitrides the bowing was on average 0.1 eV off, and usually too small; and six alloys' interaction parameters lay on average 0.03 eV from those fitted to phase diagrams, usually above."}, "notes": ["The distances are means over each shared site's 4 nearest atoms.", "The formation energy is relative to hcp Cd, orthorhombic S₈ and trigonal Se."], "structure": {"cell": {"a": 4.228, "c": 6.888}, "sites": [["Cd", "2b", "1/3", "2/3", 0], [{"S": 0.5, "Se": 0.5}, "2b", "1/3", "2/3", 0.3762]], "relaxed_in": "r²SCAN+rVV10", "starting_structure": "one between the relaxed CdS and CdSe, both begun in the structure of CdS, which is a measured one from the Crystallography Open Database"}, "values": {"band_gap_eV": 1.85, "band_gap_with_spin_orbit_eV": 1.77, "gap_type": "direct", "valence_top_at": "Γ", "conduction_bottom_at": "Γ", "bowing_at_this_x_eV": 0.23, "bowing_with_spin_orbit_eV": 0.31, "end_members_gaps_in_this_structure_eV": {"CdS": 2.23, "CdSe": 1.58}, "mixing_energy_meV_per_atom": 4.0, "interaction_parameter_eV_per_shared_site": 0.032, "formation_energy_eV_per_atom": -0.752, "density_g_per_cm3": 5.23, "volume_Å3_per_atom": 26.66, "volume_above_vegards_law_percent": -0.1, "mean_nearest_neighbour_distances_Å": {"Cd–S": 2.54, "Cd–Se": 2.63}}, "ground_state": {"method": "r²SCAN+rVV10", "program": "dft", "energy_above_hull_meV_per_atom": 4}, "notes_on_the_results": {"notes": ["The gap with spin–orbit coupling is HSE06's, less the 0.08 eV that the coupling takes from r²SCAN+rVV10's gap in this cell.", "The structure is the supercell's average, in CdS's symmetry, and the atoms lie up to 0.15 Å from its sites. A learned potential took the relaxation's first steps, and DFT finished it.", "Another structure of this formula, one from the Materials Project in space group P3m1, lies 4 meV per atom above the crystal, which counts as a tie, and has nearly the same volume."]}, "run_times": {"this_property": ["r²SCAN+rVV10 single point, 6 runs (4 atoms): from 6 s (486 k-points) to 24 s (176 k-points) on 4 vCPUs, summing to 82 s.", "r²SCAN+rVV10 relaxation, 2 runs (4 atoms, 4 steps): 13 s (108 k-points) and 16 s (144 k-points) on 4 vCPUs.", "r²SCAN+rVV10 relaxation (88 atoms, 2×2×2 k-mesh, 4 steps): 16 min on 16 vCPUs (AMD EPYC).", "r²SCAN+rVV10 single point with band energies, 6 runs (4 atoms): from 4 s (108 k-points, bands at 3 k-points) to 14 s (22 k-points, bands at 1 k-point) on 4 vCPUs, summing to 53 s.", "r²SCAN+rVV10 single point with band energies (88 atoms, 1 k-point, bands at 1 k-point): 2.1 min on 16 vCPUs (Intel Xeon).", "The learned potential PET-MAD, first guess at the structure, which DFT may not use (4 atoms): 13 s on 4 vCPUs (AMD EPYC).", "The learned potential PET-MAD, relaxations of the shaken end members, with the choice of their supercell (88 atoms): 45 s on 4 vCPUs (AMD EPYC).", "HSE06 single point with band energies, 4 runs (4 atoms, bands at 1 k-point): from 12 s (144 k-points) to 32 s (22 k-points) on 16 vCPUs (AMD EPYC), summing to 75 s.", "icet and the learned potential PET-MAD, search for a special quasirandom structure, and its relaxation to start DFT from (88 atoms): 36 s on 4 vCPUs (AMD EPYC).", "r²SCAN+rVV10+SOC single point with band energies, 2 runs (4 atoms, 22 k-points, bands at 1 k-point): 29 to 38 s each on 4 vCPUs (Intel Xeon).", "r²SCAN+rVV10+SOC single point with band energies (88 atoms, 1 k-point, bands at 1 k-point): 43 min on 16 vCPUs (AMD EPYC).", "HSE06 single point with unfolded bands (88 atoms, 1 k-point, bands at 1 k-point): 14 min on 32 vCPUs (AMD EPYC).", "Together these used 24 vCPU-hours.", "Its runs, timed or not, include those on its pure end members."]}}